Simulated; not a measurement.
{"formula": "SmScO3", "space_group": "Pnma", "property": "relaxed structure and ground state", "method": {"name": "vdW-DF-cx", "program": "VASP 6.6.1", "in_general": "The crystal is relaxed with density functional theory in VASP, a plane-wave PAW code, using vdW-DF-cx, a nonlocal van der Waals functional, with spin. DFT starts from a learned potential's guess (PET-MAD or PET-OMat) where that lies near the starting structure, and from the starting structure too where the guess goes far. A few collinear magnetic orders are tried wherever a moment survives, and the relaxation keeps the starting symmetry unless such an order lowers it. All this is at 0 K, for perfectly ordered crystals, without zero-point energy, spin–orbit coupling or a Hubbard U. VASP gives the energies, forces and stresses, and our own optimiser moves the atoms and the cell, with the stress corrected for the finite cutoff.", "caveats": ["Holding 4f in the core can leave false steps in formation energy against La and Lu, which keep it in the valence. We haven't measured them in vdW-DF-cx. A frozen 4f shell overstates the lanthanides' contraction. In our r²SCAN tests against measured cells, insulators' volumes were typically 2% too large with Pr or Nd and 1 to 2% too small with Dy to Tm, against 0.5% too large with Y, La or Lu.", "Our PAW files hold the 4f electrons of Sm in the core, as those of a trivalent ion, so its 4f moments and levels are left out unless a method treats that shell by name."]}, "notes": ["Sm is calculated as trivalent, with its 4f electrons held in the core, so their moment and levels are left out.", "Holding 4f in the core can leave false steps in formation energy against La and Lu, which keep it in the valence. We haven't measured them in vdW-DF-cx. A frozen 4f shell overstates the lanthanides' contraction. In our r²SCAN tests against measured cells, insulators' volumes were typically 2% too large with Pr or Nd and 1 to 2% too small with Dy to Tm, against 0.5% too large with Y, La or Lu."], "values": {"volume_Å3_per_atom": 12.55, "density_g_per_cm3": 6.44, "formation_energy_eV_per_atom": -3.674, "band_gap_eV": 4.44, "least_direct_gap_eV": 4.44, "magnetic_order_without_4f_moments": "none"}, "structure": {"cell": {"a": 5.76, "b": 7.93, "c": 5.495}, "sites": [["Sm", "4c", 0.061, 0.25, 0.4825], ["Sc", "4a", 0, 0, 0], ["O", "4c", 0.455, 0.25, 0.6162], ["O", "8d", 0.1971, 0.5609, 0.6949]], "relaxed_in": "vdW-DF-cx", "starting_structure": "a measured one from the Crystallography Open Database", "before_relaxation": {"space_group": "Pnma", "cell": {"a": 5.762, "b": 7.967, "c": 5.534}, "sites": [["Sm", "4c", 0.0569, 0.25, 0.4854], ["Sc", "4a", 0, 0, 0], ["O", "4c", 0.4512, 0.25, 0.6118], ["O", "8d", 0.1944, 0.5606, 0.6986]]}}, "measured": ["Measured at an unlisted temperature: a = 5.762 Å, b = 7.967 Å and c = 5.534 Å (Liferovich and Mitchell, Journal of Solid State Chemistry 177, 2188, 2004; COD 1532830). The relaxed volume is 1.2% smaller. In the measured cell, the relaxed fractional coordinates put every atom within 0.04 Å of its measured place."], "notes_on_the_results": {"notes": ["Relaxed SmScO₃: space group Pnma, 20 atoms in the primitive cell, 12.55 Å³ per atom, 6.44 g/cm³", "Neighbours: Sm has 8 O at 2.29 to 2.84 Å [1 more O at 3.35 Å]. Sc has 6 O (2 at 2.08 and 4 at 2.10 Å) [ScO₆ octahedron]. O1 has 2 Sc at 2.10 Å and 2 Sm at 2.29 and 2.39 Å. O2 has 2 Sc at 2.08 and 2.10 Å (144° apart) and 3 Sm (1 at 2.33, 1 at 2.59 and 1 at 2.84 Å). The shortest Sm–Sc distance is 3.21 Å, Sm–Sm 3.85 Å and Sc–Sc 3.96 Å.", "Formation energy: −3.674 eV per atom, from rhombohedral Sm (space group R-3m), hcp Sc (space group P6_3/mmc) and O₂ molecules.", "Magnetism: no moments survive from a start with parallel spins. Sm's 4f moment is left out, since its 4f electrons are held in the core.", "Band gap (vdW-DF-cx): 4.44 eV, direct, at Γ."]}, "run_times": {"this_calculation": ["VASP, vdW-DF-cx single point, 2 runs (20 atoms): 67 s (24 k-points, spin-polarised, light settings) and 1.8 min (90 k-points) on 32 vCPUs.", "The learned potential PET-OMat, finite-difference Hessian to precondition DFT's relaxation (20 atoms): 10 s on 4 vCPUs (Intel Xeon).", "VASP, vdW-DF-cx relaxation (20 atoms, 24 k-points, 3 steps): 2.6 min on 32 vCPUs (AMD EPYC).", "VASP, vdW-DF-cx single point with band energies (20 atoms, 36 k-points, bands at 75 k-points): 4.0 min on 32 vCPUs (AMD EPYC).", "Together these used 5.1 vCPU-hours."]}}